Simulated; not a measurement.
{"formula": "CsSr2OsO5", "space_group": "Immm", "property": "band gap", "method": {"name": "HSE06, without phonons or spin–orbit coupling", "program": "dft", "known_error": "In our one test on a magnet of a 4d or 5d metal HSE06's gap was about 2 eV wider than the measured one, and in 44 magnetic insulators of 3d metals it missed by 0.7 eV on average."}, "notes": ["Whether the gap is direct is judged in the zone of the magnetic cell, which is twice as large as the crystal's primitive cell and folds its bands.", "Excitations within a partly filled d shell can absorb light far below this gap.", "Spin–orbit coupling, which is left out, may change this gap.", "The remaining notes are on the crystal's structure and ground state.", "The magnetic orders were compared without spin–orbit coupling, which is strong on Os, and can change which is lowest.", "r²SCAN can choose the wrong magnetic order, or give one to a crystal that really has none."], "values": {"band_gap_eV": 2.57, "gap_type": "indirect", "least_direct_gap_eV": 2.66, "band_gap_with_spin_orbit_eV": null}, "structure": {"cell": {"a": 3.939, "b": 6.403, "c": 11.328}, "sites": [["Cs", "2a", 0, 0, 0], ["Sr", "4j", 0.5, 0, 0.276], ["Os", "2c", 0.5, 0.5, 0], ["O", "2d", 0.5, 0, 0.5], ["O", "8l", 0, 0.2068, 0.3691]], "relaxed_in": "r²SCAN", "starting_structure": "a calculated one from the Alexandria database"}, "ground_state": {"method": "r²SCAN", "program": "dft", "energy_above_hull_meV_per_atom": 0, "band_gap_eV": 1.31, "band_gap_with_spin_orbit_eV": 1.1, "magnetic_order": "antiferromagnetic"}, "notes_on_the_results": {"notes": ["HSE06 with spin–orbit coupling isn't set up here for magnets. The change that the coupling makes in r²SCAN would leave a gap of 2.36 eV, but what it does to this partly filled shell there needn't hold in HSE06."]}, "run_times": {"this_property": ["HSE06 single point with band energies (18 atoms, 3×3×3 k-mesh, bands at 6 k-points, spin-polarised): 47 s on 16 vCPUs (Intel Xeon)."]}}